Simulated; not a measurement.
{"material": "amorphous SiO₂/largely crystalline HfO₂ with an oxide layer of 75% La and 25% Tc", "family": "dipole layers between amorphous silica and largely crystalline hafnia", "design": {"dopant": "La", "codopant": "Tc", "share": 25}, "added_cations_1e14_per_cm2": {"La": 5.44, "Tc": 1.81}, "method": "Learned potentials made this structure. NEP89 quenched the two films, and PET-MAD relaxed them, and then, with every mass set to 25 u, melted the middle of the stack at 5000 K, held it at 3200 K for 4.5 ps, cooled it to 1400 K in 9 ps and then to 100 K, and relaxed it. r²SCAN at 500 eV (PAW, Γ point, dipole correction) then relaxed it for up to 12 steps, towards 0.12 eV/Å. Atoms tagged 0 stayed where the potentials put them, and those tagged 2 moved as one body. The undoped stacks' and crystalline oxides' values were calculated beforehand in the DFT code, with the same PAW files. A threshold shift is the vacuum step of a blank, which is the same stack with a layer of HfO₂, less this stack's. In trials with Tc alone, no chain of bonds joined the silica to the hafnia in 8 of 11 cells. The shift of such a cell is that of two separate faces with the oxide between them, and not of a bonded gate stack.", "check_against_measurements": "This method missed its check: for six elements, differences between mean shifts were 0.32 V off, where 0.25 was allowed and predicting no change gives 0.44. That supports a large change's direction, and not its size. The other quantities are unchecked. No measured shift was compared for Tc.", "limits": "There is no silicon channel, gate metal or fixed charge, and the layer was put at the interface by hand. The potentials have no explicit long-range electrostatics. PET-MAD's energies favour large dipoles more than r²SCAN's do, so it probably exaggerates differences between layers. The slab's free faces can set its gap. The melt's height is fixed by an assumed volume for each oxide, which the added thickness mostly repeats.", "note": "This is one small glass. Its step scatters from glass to glass by 0.6 to 1.2 V, depending on the layer, so only the mean of many is a prediction. A state's shares are as the DFT code divides it among the atoms, and another division would give other shares.", "zero_of_the_shifts": "The blank only adds HfO₂ to HfO₂, which should shift nothing, yet its vacuum step lies 0.26 ± 0.05 V from that of the stack with no layer, for an unknown cause. So the zero of these shifts is unsure by about that much, and those from the blank were mostly more negative than the measured ones.", "threshold_shift_of_all_cells_V": {"mean": -0.511, "standard_error": 0.071, "cells": 113, "mean_from_the_stack_with_no_layer": -0.247}, "r2SCAN": {"vacuum_step_hafnia_less_silica_eV": -1.848, "slab_gap_eV": 1.119, "highest_filled_state_shares": {"O": 0.94, "Si": 0.03, "Hf": 0.0, "La": 0.03, "Tc": 0.0}, "lowest_empty_state_shares": {"O": 0.49, "Si": 0.0, "Hf": 0.0, "La": 0.02, "Tc": 0.48}, "threshold_shift_V": -0.007, "largest_force_left_eV_per_angstrom": 0.11, "dopants": {"La": {"effective_coordination_number": 4.96, "oxygen_bond_angstrom": 2.385, "share_of_its_oxygens_on_Si": 0.55, "share_of_its_oxygens_on_Hf": 0.48}, "Tc": {"effective_coordination_number": 3.96, "oxygen_bond_angstrom": 1.719, "share_of_its_oxygens_on_Si": 0.0, "share_of_its_oxygens_on_Hf": 0.25}}, "Si_O_Si_bridges": 40, "oxygens_on_one_Si": 16, "O_O_bonds": 0}, "structure_from_the_learned_potentials": {"cell_angstrom": [10.5, 10.5, 30.0], "elements": "O O O O O O O O O O Si O O Si O Si O Si Si Si O O Si O Si Si O O O O O O O O O Si Si Si Si O O O O Si Si Si Si O O O O O O Si O Si Si Si O Si Si O O O Si O O O O O O O Hf O O Hf O O O Hf Hf O Hf O Hf Hf Hf Hf O Hf O O Hf O O O Hf Hf Hf O O O O O O O O O O O O Hf Hf O Hf Hf O O O Hf O O Hf O O O O O Hf O O O O O O Hf O O Hf O O O O Hf La O O O O O O O O La La O O O O La O Tc O Tc O O La La", "tags": "000000101001100110010111001110000001011111110011010100101011101010111111111211222211112211212122112222211112221211221211111121212122122122112222111111111111111111111111", "positions_angstrom": [[5.554, 1.892, 6.093], [6.562, 4.452, 5.585], [10.26, 9.547, 7.53], [0.335, 1.472, 8.649], [4.855, 10.169, 7.457], [3.696, 0.195, 5.117], [7.961, 3.396, 9.0], [0.95, 10.071, 5.203], [0.512, 3.26, 12.509], [6.982, 8.707, 7.558], [5.445, 3.518, 6.387], [2.135, 9.524, 15.313], [6.644, 1.557, 10.242], [2.313, 3.588, 6.021], [0.058, 5.784, 7.796], [3.615, 7.05, 9.536], [0.44, 4.419, 10.097], [0.138, 5.9, 6.181], [1.889, 1.726, 8.253], [7.99, 7.548, 16.075], [4.656, 7.613, 8.362], [4.422, 6.405, 10.765], [3.483, 4.646, 17.268], [6.493, 6.066, 12.51], [2.177, 0.62, 5.577], [10.296, 10.442, 8.859], [8.435, 7.478, 11.414], [1.146, 8.482, 12.227], [9.238, 2.395, 10.926], [8.821, 9.131, 5.5], [3.919, 3.954, 5.929], [5.776, 3.847, 7.977], [0.394, 7.495, 5.832], [2.238, 0.575, 7.185], [6.264, 9.827, 5.317], [5.998, 0.221, 10.926], [7.304, 8.705, 5.945], [3.257, 1.77, 11.088], [0.878, 5.722, 9.204], [4.035, 5.878, 13.345], [8.746, 0.503, 9.215], [6.914, 5.562, 10.115], [2.503, 5.966, 8.965], [4.984, 6.659, 12.308], [7.601, 5.665, 6.027], [6.919, 4.729, 8.781], [8.153, 1.966, 9.773], [4.419, 0.616, 11.368], [7.612, 5.646, 7.649], [2.716, 8.317, 10.13], [9.173, 5.46, 5.58], [10.249, 0.634, 13.259], [2.057, 3.175, 7.568], [10.387, 9.056, 5.988], [0.42, 9.65, 10.078], [5.102, 0.3, 5.973], [7.757, 6.052, 11.462], [5.566, 8.991, 8.323], [0.409, 7.01, 10.062], [1.14, 8.307, 10.645], [0.872, 1.697, 13.025], [7.103, 7.134, 5.49], [8.475, 5.91, 16.07], [1.957, 2.213, 5.154], [9.988, 3.787, 11.297], [1.336, 4.87, 5.671], [5.801, 9.527, 9.82], [8.766, 8.157, 17.358], [3.575, 3.165, 11.747], [8.89, 4.88, 11.781], [2.88, 1.684, 9.519], [6.838, 10.301, 12.186], [4.822, 2.848, 19.656], [1.087, 7.845, 17.269], [1.583, 6.953, 14.589], [1.316, 7.191, 23.351], [4.8, 9.63, 20.714], [7.35, 0.995, 15.255], [8.316, 5.826, 24.827], [10.067, 4.526, 24.456], [4.819, 1.942, 23.354], [4.819, 5.823, 24.823], [9.987, 5.639, 20.852], [8.282, 1.646, 21.226], [1.375, 2.779, 19.416], [8.447, 8.255, 19.341], [6.565, 9.775, 24.453], [6.569, 4.53, 24.454], [2.791, 9.525, 18.903], [6.582, 0.126, 20.709], [6.565, 8.302, 23.061], [4.71, 4.316, 21.009], [1.316, 1.94, 23.355], [1.316, 6.898, 21.242], [1.315, 8.631, 24.876], [8.314, 0.573, 24.83], [6.908, 5.319, 17.402], [10.069, 0.297, 20.774], [10.064, 9.777, 24.454], [3.067, 3.052, 23.069], [10.067, 3.052, 23.068], [8.313, 8.632, 24.873], [4.82, 3.382, 24.88], [2.887, 6.867, 19.194], [10.168, 9.438, 19.223], [4.866, 6.809, 21.077], [6.513, 1.628, 19.265], [4.813, 0.573, 24.826], [10.067, 8.302, 23.064], [3.066, 8.303, 23.064], [3.213, 4.169, 18.885], [8.316, 7.19, 23.349], [3.086, 5.634, 20.7], [8.372, 9.635, 20.983], [4.816, 7.191, 23.349], [3.068, 4.526, 24.456], [1.359, 1.647, 21.17], [1.317, 5.822, 24.824], [3.114, 1.65, 19.154], [6.525, 5.55, 20.774], [2.303, 5.519, 16.596], [8.314, 6.93, 21.194], [1.329, 8.237, 19.523], [3.851, 7.779, 16.284], [8.317, 3.383, 24.88], [4.881, 5.425, 17.404], [10.064, 5.774, 22.868], [8.396, 4.353, 20.864], [8.317, 1.94, 23.356], [4.775, 1.631, 21.227], [1.316, 3.38, 24.883], [3.059, 0.524, 22.869], [8.75, 4.231, 18.107], [3.066, 5.775, 22.869], [10.062, 0.524, 22.87], [3.091, 0.162, 20.691], [4.816, 8.631, 24.877], [6.564, 0.525, 22.869], [8.179, 2.859, 19.511], [10.007, 1.852, 19.35], [1.313, 0.572, 24.828], [6.568, 5.774, 22.866], [6.569, 3.053, 23.066], [3.065, 9.778, 24.454], [4.888, 8.126, 18.617], [6.415, 4.113, 19.197], [5.202, 2.31, 14.194], [1.074, 2.981, 17.463], [6.588, 3.331, 16.471], [10.157, 6.734, 19.202], [1.367, 9.602, 21.066], [6.977, 6.589, 19.067], [8.287, 8.299, 14.726], [3.149, 4.004, 13.802], [8.788, 9.309, 12.782], [4.811, 8.235, 12.603], [6.791, 9.362, 19.061], [1.836, 1.94, 14.351], [3.679, 3.31, 16.34], [3.085, 9.478, 12.894], [1.983, 1.076, 11.91], [6.0, 1.899, 15.65], [4.956, 0.859, 16.583], [2.19, 7.833, 15.905], [1.135, 4.468, 20.429], [6.476, 7.219, 16.589], [10.466, 5.391, 17.147], [2.383, 1.331, 16.533]]}, "structure_after_r2SCAN": {"cell_angstrom": [10.5, 10.5, 30.0], "elements": "O O O O O O O O O O Si O O Si O Si O Si Si Si O O Si O Si Si O O O O O O O O O Si Si Si Si O O O O Si Si Si Si O O O O O O Si O Si Si Si O Si Si O O O Si O O O O O O O Hf O O Hf O O O Hf Hf O Hf O Hf Hf Hf Hf O Hf O O Hf O O O Hf Hf Hf O O O O O O O O O O O O Hf Hf O Hf Hf O O O Hf O O Hf O O O O O Hf O O O O O O Hf O O Hf O O O O Hf La O O O O O O O O La La O O O O La O Tc O Tc O O La La", "tags": "000000101001100110010111001110000001011111110011010100101011101010111111111211222211112211212122112222211112221211221211111121212122122122112222111111111111111111111111", "positions_angstrom": [[5.554, 1.892, 6.093], [6.562, 4.452, 5.585], [10.26, 9.547, 7.53], [0.335, 1.472, 8.649], [4.855, 10.169, 7.457], [3.696, 0.195, 5.117], [7.969, 3.403, 8.989], [0.95, 10.071, 5.203], [0.476, 3.227, 12.511], [6.982, 8.707, 7.558], [5.445, 3.518, 6.387], [2.033, 9.17, 15.162], [6.644, 1.566, 10.228], [2.313, 3.588, 6.021], [0.058, 5.784, 7.796], [3.617, 7.052, 9.538], [0.454, 4.415, 10.102], [0.138, 5.9, 6.181], [1.889, 1.726, 8.253], [7.888, 7.092, 15.953], [4.656, 7.613, 8.362], [4.421, 6.407, 10.772], [3.377, 4.284, 17.219], [6.497, 6.046, 12.511], [2.177, 0.62, 5.577], [10.296, 10.442, 8.859], [8.414, 7.476, 11.391], [1.147, 8.449, 12.236], [9.234, 2.4, 10.902], [8.821, 9.131, 5.5], [3.919, 3.954, 5.929], [5.776, 3.847, 7.977], [0.394, 7.495, 5.832], [2.238, 0.575, 7.185], [6.264, 9.827, 5.317], [5.981, 0.241, 10.906], [7.304, 8.705, 5.945], [3.214, 1.769, 11.051], [0.88, 5.72, 9.198], [4.049, 5.764, 13.341], [8.743, 0.509, 9.195], [6.907, 5.555, 10.117], [2.504, 5.97, 8.97], [4.974, 6.597, 12.324], [7.601, 5.665, 6.027], [6.919, 4.729, 8.781], [8.152, 1.966, 9.749], [4.406, 0.653, 11.359], [7.612, 5.646, 7.649], [2.715, 8.314, 10.153], [9.173, 5.46, 5.58], [10.141, 0.604, 13.164], [2.057, 3.175, 7.568], [10.387, 9.056, 5.988], [0.416, 9.637, 10.074], [5.102, 0.3, 5.973], [7.748, 6.045, 11.456], [5.566, 8.991, 8.323], [0.406, 6.998, 10.066], [1.127, 8.297, 10.648], [0.804, 1.618, 12.91], [7.103, 7.134, 5.49], [8.229, 5.428, 15.807], [1.957, 2.213, 5.154], [9.976, 3.79, 11.277], [1.336, 4.87, 5.671], [5.775, 9.534, 9.822], [8.82, 7.381, 17.274], [3.444, 3.171, 11.728], [8.893, 4.885, 11.778], [2.924, 1.68, 9.474], [6.803, 10.292, 12.172], [4.774, 2.36, 19.545], [1.056, 7.506, 17.159], [1.46, 6.524, 14.523], [1.288, 6.665, 23.247], [4.78, 9.154, 20.582], [7.145, 0.767, 14.928], [8.287, 5.299, 24.723], [10.038, 4.0, 24.352], [4.79, 1.416, 23.25], [4.79, 5.296, 24.719], [9.966, 5.125, 20.756], [8.233, 1.147, 21.098], [1.326, 2.324, 19.33], [8.409, 7.729, 19.266], [6.536, 9.248, 24.349], [6.54, 4.003, 24.35], [2.752, 9.049, 18.828], [6.564, -0.361, 20.586], [6.536, 7.776, 22.957], [4.669, 3.812, 20.91], [1.287, 1.414, 23.251], [1.283, 6.403, 21.156], [1.286, 8.105, 24.772], [8.286, 0.047, 24.727], [6.796, 4.902, 17.288], [10.018, -0.192, 20.665], [10.036, 9.25, 24.35], [3.039, 2.525, 22.966], [10.038, 2.526, 22.964], [8.285, 8.105, 24.769], [4.791, 2.856, 24.776], [2.846, 6.398, 19.118], [10.11, 8.937, 19.126], [4.831, 6.308, 20.99], [6.468, 1.154, 19.144], [4.784, 0.046, 24.722], [10.038, 7.776, 22.96], [3.038, 7.777, 22.96], [3.144, 3.728, 18.807], [8.287, 6.664, 23.245], [3.048, 5.149, 20.608], [8.338, 9.125, 20.902], [4.787, 6.664, 23.245], [3.039, 4.0, 24.352], [1.322, 1.144, 21.059], [1.288, 5.295, 24.72], [3.059, 1.198, 19.029], [6.468, 5.045, 20.669], [2.176, 5.136, 16.555], [8.301, 6.427, 21.086], [1.297, 7.757, 19.454], [3.74, 7.36, 16.105], [8.288, 2.857, 24.777], [4.768, 5.086, 17.366], [10.035, 5.247, 22.764], [8.362, 3.854, 20.731], [8.288, 1.413, 23.252], [4.733, 1.14, 21.111], [1.287, 2.854, 24.78], [3.03, -0.002, 22.766], [8.649, 3.828, 17.976], [3.038, 5.249, 22.766], [10.033, -0.002, 22.767], [3.053, -0.318, 20.57], [4.787, 8.104, 24.773], [6.535, -0.002, 22.766], [8.134, 2.396, 19.364], [9.961, 1.389, 19.247], [1.285, 0.045, 24.724], [6.539, 5.248, 22.762], [6.54, 2.527, 22.963], [3.036, 9.251, 24.35], [4.85, 7.646, 18.492], [6.347, 3.642, 19.076], [5.039, 2.208, 13.976], [0.983, 2.614, 17.4], [6.42, 2.967, 16.365], [10.187, 6.232, 19.126], [1.324, 9.112, 20.979], [6.903, 6.122, 18.998], [8.22, 8.018, 14.728], [2.954, 3.995, 13.769], [8.688, 9.224, 12.838], [4.788, 8.164, 12.685], [6.81, 8.883, 18.933], [1.804, 1.764, 14.223], [3.601, 2.989, 16.242], [3.105, 9.473, 12.79], [1.901, 1.036, 11.776], [5.799, 1.645, 15.393], [4.743, 0.505, 16.198], [2.088, 7.507, 15.766], [1.118, 3.953, 20.425], [6.386, 6.877, 16.554], [10.276, 5.089, 16.953], [2.248, 1.057, 16.353]]}, "run_times": ["melt and quench of 2 cells with the learned potential PET-MAD, 64 runs (168 atoms): 2,134 to 11,784 s each on 4 vCPUs (AMD EPYC, Intel Xeon).", "r²SCAN relaxation, 128 runs (168 atoms): 155 to 1,141 s each on 16 vCPUs (AMD EPYC, Intel Xeon).", "HSE06 single point, 4 runs (168 atoms): 984 to 2,833 s each on 16 vCPUs (AMD EPYC, Intel Xeon)."]}